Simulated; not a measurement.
{"film": "Ir", "face": "Ir(111)", "precursor": "Ir(C2H4)2(acac)", "co_reactants": ["HI", "H2"], "abbreviations": {"Hacac": "acetylacetone (enol), C5H8O2", "acac": "acetylacetonate, C5H7O2"}, "about": "A calculated cycle of thermal atomic layer deposition (ALD), in growth on one face of the film itself, so it says nothing of nucleation on another material. Its values are calculated, and use a measurement only where they say so. The precursor and the process may never have been tried, and volatility wasn't calculated. * marks an adsorbed species, (g) a gas and (s) a solid. Formulas show which atoms are joined, and no multiple bonds.", "caveat": "In rev-vdW-DF2's tests of this slab with Cl, CO and an adatom, a finer k-mesh than the energies' moved an energy of adsorption by up to 0.02 eV (1.0%), a wider cell (where the site was the same) by 0.05 eV (2.3%), and more held layers by 0.06 eV (2.9%), where the percentages are of those energies' mean size.", "series": ["Thermal ALD on Ir(111) with HI and then H2, in which the metal's precursor changes", "Thermal ALD on Ir(111) from Ir(C2H4)2(acac), in which the co-reactant changes", "Thermal ALD from Ir(C2H4)2(acac) and HI and then H2, in which the film or its face changes"], "conditions": "Ir(C2H4)2(acac) at 10 Pa for 2 s, then HI at 100 Pa for 10 s, then H2 at 100 Pa for 10 s, each followed by 5 s in vacuum.", "method": {"slab": "The slab was cut from the crystal at rev-vdW-DF2's lattice (a = 3.859 Å), and is 11.1 Å thick, with its lowest 67% of atoms held.", "dft": "Plane-wave PAW DFT in our DFT code. Each adsorbed fragment and each step was calculated alone on a slab about 11 to 14 Å wide. Learned potentials proposed poses and paths, and rev-vdW-DF2 gave the structures and the adsorbates' harmonic vibrations. r²SCAN+rVV10, optB88-vdW and RPBE are single points on those. optB88-vdW is close kin to rev-vdW-DF2, so their agreement shows little. RPBE has no dispersion, and can leave a molecule unbound on those structures, which acts as a false barrier to its landing, so its kinetics means little for bulky precursors.", "network": "The steps were listed by rule: the loss of each ligand, the scissions of small fragments, chosen transfers of H and of ligands, and the ways to volatile products. A step outside that list may be faster. A metal complex or silane that any of our cycles doses is taken only in the pose in which it lands, even where a step makes it on the face. Some have a form that is lower by 0.2 to about 2 eV, so such a step can be far too slow. A larger ligand breaks down only by the one or two routes that a rough search with the learned potential PET-MAD found easiest, and takes H in one order. That choice matters: for one Ru precursor, adding other cycles' carbon fragments cut the growth 7 to 600 times, and the precursor's own deposition thousands of times.", "rates": "Harmonic transition-state theory, on the adsorbates' own modes less a saddle's lowest, with those under 50 cm⁻¹ raised to that, and ideal gases with their full entropy. There's no tunnelling, and equivalent paths count once. Diffusion and a molecule's landing in its adsorbed state are assumed to have no barrier. An atom joins or leaves a solid, with no barrier, as a bare adatom. On a flat face a lone one usually lies well above the solid, so the last ligand may leave more easily at a real step or island. A metal atom can also do so with one of the face's O, as at a kink, and in a further run with one halogen. Either can give etching, which may or may not be real. Where DFT's layers of a compound film's own elements, or of Al or Zn, gather into islands, atoms also pass straight between those and the solids, which can speed etching as well as growth, though a step's values are a lone adatom's. Other atoms first have to leave theirs.", "simulation": "Our own mean-field rate equations, with 15 sites a nm² and nothing fitted to measurements, ran from the clean face for up to 100 cycles. Residues can go on building up for thousands, so even a growth that isn't marked as still changing may later fall, or stop. By-products never return, one with a metal, Si or B but no C or H leaves no faster than its vapour pressure in that functional allows (where it isn't also a reactant, and the calculated solids and 100 Pa of O2 can make it up; RPBE's is often many powers of ten above the others', and can give false etching), and the face keeps its structure. In a cycle, residues stay on top and block the face, and a solid that their chemical potentials favour is only noted. The precursor was also run by itself, on the steps that all its cycles on this face share, and once more with its metal's carbides, nitrides, oxides and phosphides free to grow and one atomic layer of the film within reach. Any carbon of its own can also become graphite, with no barrier, in a third such run, and in no other. In those three its own O, and its N except on a nitride, are crowded as its other fragments are. No other solid has a surface of its own, so the model can miss the growth of an oxide that ends a real window. The cycles ended sooner only where they repeated exactly, or were very slow to integrate. Any others are marked as still changing if their deposit varied by over 5% plus 0.005 atoms a nm² in the last 30, unless they swing. A swing's mean can depend on the time steps. Bare foreign adatoms that are under 1e-20 a site name no solid, unless the face also holds islands of them, or bare carbon chains.", "crowding": "A fragment's binding weakens as in DFT's layers of it, or of one with the same two or more atoms other than H, and steeply beyond the densest, which a small cell can make too sharp for a large ligand. Any other, and NH3, is raised by the layer's spreading pressure times its van der Waals footprint, and if it's volatile by at most its binding. Any attraction in DFT's layers is left out, unless single atoms gather into islands. A gas with a calculated vapour pressure counts as volatile above 1e-4 Pa, a sharp switch that can itself start or stop the growth. Only this cycle's own layers lend their curves, so another cycle on this face may crowd the same fragment differently. A molecule that may lie on top of the layer takes almost no room, so one that evaporates slowly can pile up past a layer. A metal complex's saddle is raised as its reactants are, and any other by the mean of its two sides. There are no hydrogen bonds between unlike species, so NH3 and H2O are hindered too much. In 5678 of our rev-vdW-DF2 calculations of a fragment or a saddle in a layer of another, made after this rule was chosen, the mean rise was 0.52 eV, and 0.80 eV by this rule, whose mean error was 0.50 eV (77% of the rises' mean size). 40% of those layers were of O, CO, Cl or F, and 75% on pure metals. A full layer can jam, since a step's products need their whole size in it, which can give a false lack of growth. Growth can be very sensitive to those sizes: making one residue 7% smaller cut one cycle's a hundredfold, and giving fragments that differ only in H their own sizes, in place of one, moved some onsets by over 200 K, in several functionals alike. The model also assumes that H crowds only H, that bare metal atoms crowd only each other, that a co-reactant's own O, N, halogen, Si, B, Al or Zn species crowd only each other (but for O beside a halide or oxide precursor), and that all the rest crowd each other. In DFT's layers those groups do crowd each other. The assumption stands in for a real layer's defects and for reactions on top of it, so the groups' amounts can add up to more than a real face holds. One further run has a single group. Where a layer was calculated in two cells, and its lone fragment binds more strongly in the wider one than in the narrower, that gain is left out, as is any smaller repulsion."}, "checks_against_measurements": ["This model missed our pass mark against published processes (70% of each outcome right, and temperatures within 50 K, better than guessing their median and 75% in order). So did an earlier version, whose cases guided its changes. It ran at its own doses, on flat faces, and is fitted to no case, but wasn't built blind to any. Growth counted, self-limited or not, at any temperature that the paper tried, unless one foreign solid stayed favoured. The figures are rev-vdW-DF2's. Its new cases are too few for a pass. Of 6 processes that grew the metal, it grew it in 3, but all of those are just old cases with one more dose. In 6 that grew an oxide or a nitride, it grew no metal, but nothing else either. For 7 precursors, its temperatures of decomposition were a mean 219 K from the published ones (42% of the absolute temperature; +162 K with its sign), or 120 K (23%; +40 K) if their carbon can become graphite, against 85 K for guessing their median. Many of the published ones are only upper bounds, and one is disputed. On the old cases, which are no test of the changes, it grew the metal in 19 of the 24 that did (RPBE in 4, and rev-vdW-DF2 in 2 if every adsorbate crowds every other), and wrongly in 3 of the 11 that didn't. It was off by 78 K (16%; +58 K) in 18 lowest reported temperatures of growth, against 47 K for guessing, and by 267 K (50%; +255 K) in 8 of decomposition, or 126 K (24%; +37 K) with graphite, against 86 K. Temperatures outside 50 to 650 °C count as those ends, and without graphite 9 of the 15 precursors didn't decompose below 650 °C. Most of the processes that grew the metal burn the ligands of Ru, Rh or Ir, and none confirms the model's growth from a chloride, or of a silicide or an aluminide.", "Against the tabulated enthalpies of 26 whole reactions of 12 precursors (halides, carbonyls and RuO₄), for each molecule of precursor, the mean absolute error was 1.57 eV (47% of the mean size) in rev-vdW-DF2, 1.59 (47%) in r²SCAN+rVV10, 1.94 (57%) in optB88-vdW and 1.76 (52%) in RPBE. Every one was too far uphill in every method, so the methods' spread doesn't show this error. VASP repeated three of them in all but RPBE, and was a further 0.05 to 0.36 eV uphill (2% to 13% of the error). In rev-vdW-DF2, 93 differences between them of over 0.3 eV (5.1 on average) were 15% off, and 95% had the right sign. So rev-vdW-DF2 missed our pass mark (0.5 eV and 15%). For 3 that burn two precursors' ligands, the mean absolute error was 5.53 eV (8.9% of the mean size) in rev-vdW-DF2, 4.46 (7.1%) in r²SCAN+rVV10, 5.67 (9.1%) in optB88-vdW and 4.88 (7.8%) in RPBE. So rev-vdW-DF2 missed our pass mark (the same).", "Against 15 barriers of small molecules on Ru, Rh, Ir and NiAl, derived from measurements (three are those of functionals that match molecular beams, one of them RPBE), the mean absolute error was 0.41 eV (46% of the mean size) in rev-vdW-DF2, 0.50 (55%) in r²SCAN+rVV10, 0.35 (39%) in optB88-vdW and 0.16 (18%) in RPBE. On average rev-vdW-DF2 put the 7 from the gas 0.56 eV (77%) too low, the 5 splittings on the surface 0.29 eV (31%) too low and the 3 recombinations 0.28 eV (22%) too high. In rev-vdW-DF2, 29 differences between them of over 0.2 eV (0.87 on average) were 58% off, and 86% had the right sign. So rev-vdW-DF2 missed our pass mark (0.2 eV and 25%, with differences under 50% off and 85% right in sign). RPBE met it. Trends between faces are barely tested. No measured case had a halogen, a precursor or a large ligand, or was on Mo or a silicide.", "Against 9 binding energies of H, O and small molecules on Ru, Rh and Ir, derived from measurements, the mean absolute error was 0.33 eV (29% of the mean size) in rev-vdW-DF2, 0.49 (43%) in r²SCAN+rVV10, 0.33 (29%) in optB88-vdW and 0.29 (25%) in RPBE. In rev-vdW-DF2, all of them were too strong. RPBE's error is mostly that of NH₃ and two alkanes, which it binds too weakly or not at all. In rev-vdW-DF2, 7 differences between them of over 0.2 eV (0.61 on average) were 25% off, and 100% had the right sign. So rev-vdW-DF2 missed our pass mark (0.2 eV and 25%, with differences under 50% off and 85% right in sign). Trends between faces are barely tested. No measured case had a halogen, a precursor or a large ligand, or was on Mo or a compound."], "this_network": {"fragments": 58, "steps": {"with a saddle": 79, "with no saddle on their lowest proposed path": 2, "with an estimated top": 4, "dropped, since a fragment of theirs falls apart by itself": 3}, "layers": 13}, "how_steps_are_given": "Each functional's list is the reaction energy and the barrier (electronic, in eV), and log10 of the rate constant per second at 200, 300 and 400 °C. All are for the bare face, and count from reactants that lie apart, so crowding changes them. A rate is the constant times each reactant's coverage, and a landing's is for one site at its dose's pressure. The bonds and the prefactor are rev-vdW-DF2's, and the prefactor goes with the electronic barrier at 300 °C. The lists of fastest steps rank only scissions, chosen transfers and desorption, and not additions or most other reverse steps, which may be faster.", "cycle": {"simulation": "rev-vdW-DF2's at 275 °C", "outcome": "self-limited growth, with solid C favoured", "its last cycle's balance for each Ir atom, to two figures, without traces but with side reactions, which an endless supply of gas can make huge": "Ir(C2H4)2(acac)(g) + 120000 HI(g) → Ir(s) + 0.09 Hacac(g) + 2 C2H4(g) + 1.8 CO(g) + 60000 H2(g) + 60000 I2(g) + 2.6 CH4(g) + 0.26 I(g)", "doubt": "For its gases to leave at 275 °C, the model's crowding has to weaken their binding: I2's by at least 2.1 eV and I's by at least 1.4 eV. On a real face they may stay, or react in another way.", "route": "One closed route along that cycle's net flows, for one unit of Ir. Others run beside it, so its net reaction needn't be the balance. On balance this route takes up no HI.", "net": {"reaction": "Ir(C2H4)2(acac)(g) + 5/2 H2(g) → Ir(s) + 2 C2H4(g) + 2 CO(g) + 3 CH4(g)", "electronic energy, and free energy at 200, 300 and 400 °C with each gas at 1 bar, in eV": {"rev-vdW-DF2": [-0.3, -3.07, -3.65, -4.22], "r²SCAN+rVV10": [-0.25, -3.02, -3.6, -4.17], "optB88-vdW": [-0.35, -3.12, -3.7, -4.26], "RPBE": [-1.39, -4.16, -4.74, -5.3]}, "agreement": "The functionals agree on the sign at 300 °C, where they differ by up to 1.14 eV, or 29% of its mean size.", "by_other_methods": {"about": "Enthalpy at 298 K, partly from measurement. The gases and the solid's free atoms are in each method, in Gaussians, with rev-vdW-DF2's vibrations. The atoms condense by their elements' measured enthalpies of sublimation (CRC Handbook, 2000), and a compound forms from its elements in rev-vdW-DF2. It has no spin–orbit coupling, whose lowering of a heavy atom would put deposition further downhill. No rate or simulation uses it. Against the tabulated enthalpies of 12 reductions of gaseous halides and oxides by H₂, the mean absolute error was 0.46 eV (20% of the mean size) in ωB97M-V, 0.55 (23%) in ωB97M(2) and 0.35 (15%) in CCSD(T). So ωB97M-V missed our pass mark (0.5 eV and 15%). On the 26 reactions by which the slabs' methods were checked, the mean absolute error was 0.72 eV (21% of the mean size) in ωB97M-V, 0.85 (25%) in ωB97M(2) and 0.32 (9.4%) in CCSD(T). On the 3 that burn ligands, the mean absolute error was 1.68 eV (2.7% of the mean size) in ωB97M-V, 1.68 (2.7%) in ωB97M(2) and 0.32 (2.1%) in CCSD(T) (on the 1 that gave a value). No scored case had Rh or Ir.", "enthalpy_at_25_°C_eV": {"CCSD(T)": -0.99, "ωB97M-V": -1.12, "ωB97M(2)": -0.49}}}, "doses": [{"dose": "Ir(C2H4)2(acac)", "sum": "Ir(C2H4)2(acac)(g) → Ir(s) + 2 C2H4(g) + 2 CO(g) + 2 H2(g) + 3 CH*", "steps": [{"step": "Ir(C2H4)2(acac)(g) → Ir(C2H4)2(acac)*", "rev-vdW-DF2": [-2.49, 0.0, 3.6, 3.6, 3.6], "r²SCAN+rVV10": [-3.06, 0.0, 3.6, 3.6, 3.6], "optB88-vdW": [-2.48, 0.0, 3.6, 3.6, 3.6], "RPBE": [0.33, 0.33, -7.3, -6.5, -6.0]}, {"step": "Ir(C2H4)2(acac)* → Ir(C2H4)2* + acac*", "note": "Its top is the highest of several saddles.", "rev-vdW-DF2": [-0.51, 0.44, 8.9, 9.6, 10.2], "r²SCAN+rVV10": [-0.61, 0.47, 8.6, 9.4, 10.0], "optB88-vdW": [-0.42, 0.46, 8.7, 9.5, 10.1], "RPBE": [-0.75, 0.32, 10.2, 10.7, 11.1], "bonds_at_the_saddle": "Ir–O 2.61 Å", "log10_prefactor": 13.5}, {"step": "acac* → CH3C(CH)O* + CH3CO*", "rev-vdW-DF2": [-0.71, 0.39, 9.1, 9.8, 10.3], "r²SCAN+rVV10": [-0.8, 0.41, 9.0, 9.7, 10.2], "optB88-vdW": [-0.7, 0.37, 9.3, 10.0, 10.4], "RPBE": [-0.94, 0.36, 9.5, 10.1, 10.6], "bonds_at_the_saddle": "C–C 2.10 Å", "log10_prefactor": 13.2}, {"step": "Ir(C2H4)2* → Ir(C2H4)* + C2H4*", "rev-vdW-DF2": [-0.24, 0.26, 10.0, 10.4, 10.7], "r²SCAN+rVV10": [-0.21, 0.28, 9.7, 10.2, 10.5], "optB88-vdW": [-0.24, 0.27, 9.8, 10.3, 10.6], "RPBE": [-0.31, 0.32, 9.4, 9.9, 10.2], "bonds_at_the_saddle": "Ir–C 2.86 Å", "log10_prefactor": 12.7}, {"step": "CH3C(CH)O* → CH3CO* + CH*", "rev-vdW-DF2": [-0.5, 0.61, 6.7, 7.7, 8.4], "r²SCAN+rVV10": [-0.59, 0.6, 6.7, 7.8, 8.5], "optB88-vdW": [-0.45, 0.69, 5.8, 7.0, 7.8], "RPBE": [-0.42, 0.76, 5.1, 6.4, 7.3], "bonds_at_the_saddle": "C–C 1.77 Å", "log10_prefactor": 13.1}, {"step": "Ir(C2H4)* → Ir* + C2H4*", "rev-vdW-DF2": [0.68, 1.09, 0.6, 2.5, 3.9], "r²SCAN+rVV10": [0.74, 1.11, 0.4, 2.4, 3.8], "optB88-vdW": [0.67, 1.12, 0.3, 2.3, 3.7], "RPBE": [1.04, 1.48, -3.6, -0.9, 1.0], "bonds_at_the_saddle": "Ir–C 2.36 Å", "log10_prefactor": 12.1}, {"step": "CH3CO* → CH2CO* + H*", "times": "2", "rev-vdW-DF2": [0.23, 0.95, 3.2, 4.7, 5.8], "r²SCAN+rVV10": [0.11, 0.88, 3.9, 5.4, 6.4], "optB88-vdW": [0.33, 1.08, 1.8, 3.5, 4.8], "RPBE": [0.49, 1.19, 0.6, 2.6, 4.0], "bonds_at_the_saddle": "C–H 1.48 Å", "log10_prefactor": 13.1}, {"step": "CH2CO* → CHCO* + H*", "times": "2", "rev-vdW-DF2": [-0.23, 0.38, 10.8, 11.3, 11.7], "r²SCAN+rVV10": [-0.17, 0.45, 10.1, 10.7, 11.2], "optB88-vdW": [-0.22, 0.42, 10.3, 10.9, 11.4], "RPBE": [-0.35, 0.26, 12.1, 12.4, 12.6], "bonds_at_the_saddle": "C–H 1.43 Å", "log10_prefactor": 14.7}, {"step": "CHCO* → CO* + CH*", "times": "2", "rev-vdW-DF2": [-1.31, 0.41, 9.4, 10.1, 10.6], "r²SCAN+rVV10": [-1.49, 0.37, 9.9, 10.5, 10.9], "optB88-vdW": [-1.3, 0.44, 9.2, 9.9, 10.4], "RPBE": [-1.37, 0.39, 9.6, 10.3, 10.8], "bonds_at_the_saddle": "C–C 1.66 Å", "log10_prefactor": 13.7}, {"step": "C2H4* → C2H4(g)", "times": "2", "rev-vdW-DF2": [1.39, 1.39, 2.7, 5.1, 6.8], "r²SCAN+rVV10": [1.6, 1.6, 0.4, 3.2, 5.2], "optB88-vdW": [1.35, 1.35, 3.1, 5.5, 7.1], "RPBE": [0.61, 0.61, 11.0, 12.0, 12.7], "log10_prefactor": 17.3}, {"step": "CO* → CO(g)", "times": "2", "rev-vdW-DF2": [2.18, 2.18, -6.5, -2.7, 0.0], "r²SCAN+rVV10": [2.43, 2.43, -9.2, -4.8, -1.8], "optB88-vdW": [2.13, 2.13, -6.0, -2.3, 0.4], "RPBE": [1.8, 1.8, -2.5, 0.7, 2.9], "log10_prefactor": 16.5}, {"step": "2 H* → H2*", "times": "2", "rev-vdW-DF2": [0.96, 1.01, 4.0, 6.0, 7.3], "r²SCAN+rVV10": [1.18, 1.19, 2.2, 4.4, 6.0], "optB88-vdW": [0.88, 0.95, 4.7, 6.5, 7.8], "RPBE": [0.77, 0.93, 4.9, 6.7, 7.9], "bonds_at_the_saddle": "H–H 0.76 Å", "log10_prefactor": 14.9}, {"step": "H2* → H2(g)", "times": "2", "rev-vdW-DF2": [0.05, 0.05, 11.1, 11.0, 11.0], "r²SCAN+rVV10": [0.06, 0.06, 11.0, 10.9, 10.9], "optB88-vdW": [0.06, 0.06, 11.0, 10.9, 10.9], "RPBE": [-0.02, 0.0, 11.8, 11.6, 11.5], "log10_prefactor": 11.4}, {"step": "Ir* → Ir(s)", "reaction_energy_eV": {"rev-vdW-DF2": -1.83, "r²SCAN+rVV10": -1.93, "optB88-vdW": -1.73, "RPBE": -1.72}}]}, {"dose": "H2", "sum": "9/2 H2(g) + 3 CH* → 3 CH4(g)", "steps": [{"step": "H2(g) → H2*", "times": "9/2", "rev-vdW-DF2": [-0.05, 0.0, 5.8, 5.7, 5.7], "r²SCAN+rVV10": [-0.06, 0.0, 5.8, 5.7, 5.7], "optB88-vdW": [-0.06, 0.0, 5.8, 5.7, 5.7], "RPBE": [0.02, 0.02, 5.8, 5.7, 5.7]}, {"step": "H2* → 2 H*", "times": "9/2", "rev-vdW-DF2": [-0.96, 0.06, 10.7, 10.8, 10.9], "r²SCAN+rVV10": [-1.18, 0.0, 11.3, 11.3, 11.3], "optB88-vdW": [-0.88, 0.07, 10.6, 10.7, 10.8], "RPBE": [-0.77, 0.16, 9.6, 9.9, 10.1], "bonds_at_the_saddle": "H–H 0.76 Å", "log10_prefactor": 11.3}, {"step": "CH* + H* → CH2*", "times": "3", "rev-vdW-DF2": [0.74, 0.82, 3.5, 5.1, 6.3], "r²SCAN+rVV10": [0.85, 0.91, 2.5, 4.3, 5.6], "optB88-vdW": [0.67, 0.78, 3.9, 5.5, 6.5], "RPBE": [0.67, 0.77, 4.0, 5.5, 6.6], "bonds_at_the_saddle": "C–H 1.13 Å", "log10_prefactor": 12.3}, {"step": "CH2* + H* → CH3*", "times": "3", "rev-vdW-DF2": [0.09, 0.4, 8.4, 9.2, 9.7], "r²SCAN+rVV10": [0.17, 0.41, 8.4, 9.1, 9.7], "optB88-vdW": [0.0, 0.43, 8.1, 8.9, 9.5], "RPBE": [-0.06, 0.39, 8.6, 9.3, 9.8], "bonds_at_the_saddle": "C–H 1.51 Å", "log10_prefactor": 12.7}, {"step": "CH3* + H* → CH4*", "times": "3", "rev-vdW-DF2": [0.13, 0.71, 5.5, 6.8, 7.7], "r²SCAN+rVV10": [0.25, 0.75, 5.1, 6.5, 7.4], "optB88-vdW": [0.08, 0.77, 4.9, 6.3, 7.3], "RPBE": [-0.22, 0.69, 5.7, 7.0, 7.9], "bonds_at_the_saddle": "C–H 1.51 Å", "log10_prefactor": 13.0}, {"step": "CH4* → CH4(g)", "times": "3", "rev-vdW-DF2": [0.14, 0.14, 11.4, 11.5, 11.5], "r²SCAN+rVV10": [0.19, 0.19, 10.9, 11.0, 11.1], "optB88-vdW": [0.18, 0.18, 11.0, 11.1, 11.2], "RPBE": [-0.09, 0.0, 13.0, 13.1, 13.1], "log10_prefactor": 12.7}]}]}, "competing_reactions": {"fastest_steps_of_each_reactant_and_ligand": {"Ir(C2H4)2(acac)*": [{"step": "Ir(C2H4)2(acac)* + H* → Ir(C2H4)2* + Hacac*", "note": "Its top isn't a converged saddle, but is held where a learned potential's was.", "rev-vdW-DF2": [-0.41, 0.37, 10.7, 11.3, 11.7], "r²SCAN+rVV10": [-0.48, 0.55, 8.8, 9.7, 10.4], "optB88-vdW": [-0.3, 0.38, 10.6, 11.2, 11.6], "RPBE": [-0.61, 0.12, 13.0, 13.1, 13.1], "log10_prefactor": 14.6}, {"step": "Ir(C2H4)2(acac)* → Ir(CH3C(O)CC(CH3)O)(C2H4)2* + H*", "rev-vdW-DF2": [-0.61, 0.67, 8.8, 9.7, 10.4], "r²SCAN+rVV10": [-0.7, 0.67, 8.8, 9.7, 10.4], "optB88-vdW": [-0.52, 0.78, 7.6, 8.8, 9.6], "RPBE": [-0.67, 0.61, 9.4, 10.3, 10.9], "bonds_at_the_saddle": "C–H 1.59 Å", "log10_prefactor": 15.6}, {"step": "Ir(C2H4)2(acac)* → Ir(C2H4)2* + acac*", "values": "as above"}, {"step": "Ir(C2H4)2(acac)* → Ir(C2H4)2(acac)(g)", "rev-vdW-DF2": [2.49, 2.49, -6.1, -1.5, 1.6], "r²SCAN+rVV10": [3.06, 3.06, -12.2, -6.6, -2.6], "optB88-vdW": [2.48, 2.48, -6.0, -1.5, 1.7], "RPBE": [-0.33, 0.0, 13.0, 13.1, 13.1], "log10_prefactor": 20.3}], "HI*": [{"step": "HI* → H* + I*, with no saddle by assumption", "note": "Many starts of HI* fell apart as they relaxed on the learned potential PET-MAD, so the simulation lets it split and rejoin with no saddle, beside any path that has one. DFT didn't test that.", "reaction_energy_eV": {"rev-vdW-DF2": -1.79, "r²SCAN+rVV10": -2.01, "optB88-vdW": -1.71, "RPBE": -1.63}}, {"step": "HI* → HI(g)", "rev-vdW-DF2": [0.71, 0.71, 7.5, 8.7, 9.5], "r²SCAN+rVV10": [0.86, 0.86, 5.9, 7.3, 8.3], "optB88-vdW": [0.7, 0.7, 7.6, 8.8, 9.5], "RPBE": [0.08, 0.08, 13.0, 13.1, 13.1], "log10_prefactor": 14.9}, {"step": "acac* + HI* → Hacac* + I*", "note": "Its top isn't a converged saddle, but is held where a learned potential's was.", "rev-vdW-DF2": [-1.68, 0.65, 5.9, 7.1, 7.9], "r²SCAN+rVV10": [-1.89, 0.71, 5.3, 6.6, 7.5], "optB88-vdW": [-1.6, 0.61, 6.4, 7.5, 8.2], "RPBE": [-1.48, 0.7, 5.5, 6.7, 7.6], "log10_prefactor": 12.8}], "H2*": [{"step": "H2* → H2(g)", "values": "as above"}, {"step": "H2* → 2 H*", "values": "as above"}], "C2H4*": [{"step": "C2H4* → CH2CH* + H*", "rev-vdW-DF2": [-0.17, 0.28, 10.9, 11.2, 11.4], "r²SCAN+rVV10": [-0.25, 0.2, 11.7, 11.8, 12.0], "optB88-vdW": [-0.08, 0.4, 9.6, 10.1, 10.5], "RPBE": [-0.06, 0.39, 9.7, 10.2, 10.6], "bonds_at_the_saddle": "C–H 1.48 Å", "log10_prefactor": 13.6}, {"step": "C2H4* → C2H4(g)", "values": "as above"}, {"step": "C2H4* → 2 CH2*", "rev-vdW-DF2": [0.34, 1.45, -1.7, 0.9, 2.8], "r²SCAN+rVV10": [0.27, 1.45, -1.7, 0.9, 2.8], "optB88-vdW": [0.41, 1.52, -2.4, 0.4, 2.3], "RPBE": [0.42, 1.54, -2.6, 0.2, 2.1], "bonds_at_the_saddle": "C–C 2.07 Å", "log10_prefactor": 13.7}], "acac*": [{"step": "acac* → CH3C(O)CC(CH3)O* + H*", "rev-vdW-DF2": [-0.39, 0.5, 9.4, 10.2, 10.7], "r²SCAN+rVV10": [-0.48, 0.52, 9.2, 10.0, 10.5], "optB88-vdW": [-0.36, 0.51, 9.2, 10.0, 10.6], "RPBE": [-0.46, 0.32, 11.2, 11.7, 12.0], "bonds_at_the_saddle": "C–H 1.48 Å", "log10_prefactor": 14.5}, {"step": "acac* → CH3C(CH)O* + CH3CO*", "values": "as above"}, {"step": "acac* + HI* → Hacac* + I*", "values": "as above"}]}, "the_precursor_alone": {"about": "One dose and purge of the precursor on the clean face at 400 °C, in rev-vdW-DF2's simulation.", "gases_given_off_less_taken_up_per_nm2": {"H2(g)": 7.9, "CO(g)": 3.4, "Ir(C2H4)2(acac)(g)": -1.8, "C2H4(g)": 1.7, "C2H2(g)": 1.2, "Hacac(g)": 0.11, "CH2CO(g)": 0.0063}, "left_on_each_nm2": {"C*": 3.2, "CH*": 1.2, "C2*": 0.9, "CHC*": 0.27}, "one_of_its_routes": "Ir(C2H4)2(acac)(g) → Ir(s) + 2 C2H4(g) + 2 CO(g) + 5/2 H2(g) + 2 CH* + C*", "steps": [{"step": "Ir(C2H4)2(acac)(g) → Ir(C2H4)2(acac)*", "values": "as above"}, {"step": "Ir(C2H4)2(acac)* → Ir(CH3C(O)CC(CH3)O)(C2H4)2* + H*", "values": "as above"}, {"step": "Ir(CH3C(O)CC(CH3)O)(C2H4)2* → Ir(C2H4)2* + CH3C(O)CC(CH3)O*", "note": "Its lowest proposed path had no saddle. Any further barrier is the height of a pose on that path over the lowest one.", "rev-vdW-DF2": [-0.29, 0.11, 11.4, 11.6, 11.8], "r²SCAN+rVV10": [-0.39, 0.14, 11.2, 11.4, 11.6], "optB88-vdW": [-0.26, 0.06, 11.9, 12.0, 12.1], "RPBE": [-0.54, 0.1, 11.6, 11.7, 11.9], "log10_prefactor": 12.6}, {"step": "CH3C(O)CC(CH3)O* → CH3C(C)O* + CH3CO*", "rev-vdW-DF2": [-0.19, 0.73, 5.0, 6.3, 7.1], "r²SCAN+rVV10": [-0.17, 0.74, 4.9, 6.2, 7.1], "optB88-vdW": [-0.17, 0.83, 4.0, 5.4, 6.4], "RPBE": [-0.48, 0.88, 3.5, 5.0, 6.0], "bonds_at_the_saddle": "C–C 1.90 Å", "log10_prefactor": 12.7}, {"step": "Ir(C2H4)2* → Ir(C2H4)* + C2H4*", "values": "as above"}, {"step": "CH3C(C)O* → CH3CO* + C*", "rev-vdW-DF2": [-0.16, 0.63, 5.1, 6.3, 7.0], "r²SCAN+rVV10": [-0.36, 0.52, 6.3, 7.2, 7.8], "optB88-vdW": [-0.11, 0.71, 4.3, 5.6, 6.5], "RPBE": [0.12, 0.95, 1.7, 3.4, 4.6], "bonds_at_the_saddle": "C–C 1.96 Å", "log10_prefactor": 11.8}, {"step": "Ir(C2H4)* → Ir* + C2H4*", "values": "as above"}, {"step": "CH3CO* → CH2CO* + H*", "times": "2", "values": "as above"}, {"step": "CH2CO* → CHCO* + H*", "times": "2", "values": "as above"}, {"step": "CHCO* → CO* + CH*", "times": "2", "values": "as above"}, {"step": "C2H4* → C2H4(g)", "times": "2", "values": "as above"}, {"step": "CO* → CO(g)", "times": "2", "values": "as above"}, {"step": "2 H* → H2*", "times": "5/2", "values": "as above"}, {"step": "H2* → H2(g)", "times": "5/2", "values": "as above"}, {"step": "Ir* → Ir(s)", "values": "as above"}]}, "by_thermodynamics": {"about": "Each reactant's most favourable overall reaction by itself or with the film, whatever its rate, among the calculated solids and this network's gases, by rev-vdW-DF2's free energy at 300 °C.", "Ir(C2H4)2(acac)": {"reaction": "Ir(C2H4)2(acac)(g) → Ir(s) + 17/4 C(s) + CO2(g) + 15/4 CH4(g)", "electronic energy, and free energy at 200, 300 and 400 °C with each gas at 1 bar, in eV": {"rev-vdW-DF2": [-4.35, -6.82, -7.28, -7.73], "r²SCAN+rVV10": [-4.37, -6.84, -7.31, -7.76], "optB88-vdW": [-4.28, -6.75, -7.21, -7.66], "RPBE": [-4.21, -6.68, -7.14, -7.59]}, "agreement": "The functionals agree on the sign at 300 °C, where they differ by up to 0.17 eV, or 2% of its mean size."}, "HI": "none", "H2": "none"}, "decomposition_in_the_gas": {"method": "Single points in Gaussian bases in our DFT code, on PBE0-D3(BJ) structures, for the single steps that a search with the learned potential OrbMol-v2 found likeliest. Saddles have transition-state theory's rates, and bonds that break without one a ceiling, from rejoining at every collision. The rates are for 10 Pa of the vapour in 100 Pa of N2, and are forward ones alone, so less is lost where the products rejoin. Surfaces, chains and routes of several steps aren't counted, and can be far faster. Against 5 measured rates of silanes' and aluminium alkyls' eliminations at high pressure, the rates were off by a mean factor of 18.1 in ωB97M-V, 19.8 in PBE0-D3(BJ) and 86.0 in r²SCAN-D4. As free-energy barriers, in ωB97M-V, 8 differences between them of over 0.2 eV (0.68 on average) were 29% off, and 100% had the right sign. So ωB97M-V missed our pass mark (tenfold, with differences under 50% off and 85% right in sign). No transition metal's rate was checked, nor the slowing at low pressure. These rates aren't in the simulation.", "Ir(C2H4)2(acac)": {"no_result": "It isn't given here."}, "HI": {"fastest_at_400_°C": "HI → H + I", "log10 of a ceiling on the calculated channels' forward rate per second at 200, 300 and 400 °C": {"ωB97M-V": [-24.1, -18.8, -15.0], "PBE0-D3(BJ)": [-24.3, -18.9, -15.1], "r²SCAN-D4": [-24.6, -19.2, -15.3], "ωB97M(2)": [-24.9, -19.4, -15.6], "CCSD(T)": [-25.1, -19.6, -15.7]}}, "H2": {"fastest_at_400_°C": "H2 → 2 H", "log10 of a ceiling on the calculated channels' forward rate per second at 200, 300 and 400 °C": {"ωB97M-V": [-39.8, -31.6, -25.8], "PBE0-D3(BJ)": [-38.0, -30.1, -24.5], "r²SCAN-D4": [-39.4, -31.3, -25.6], "ωB97M(2)": [-39.8, -31.6, -25.8], "CCSD(T)": [-40.2, -31.9, -26.1]}}}}, "simulated_growth": {"about": "Simulated every 25 °C. Growth is the metal's atoms a nm² in the last cycle, and counts from 0.15. It's unlimited, as in chemical vapour deposition, if it's over 30 or if a dose of the precursor by itself still deposits over a quarter as much after 200 to 1,900 s of it, on the shared steps, which lack any traps or routes that this cycle's add. That deposit may then still be changing, by tenfold or more. What one reactant deposits otherwise is named at about that share, and etching is a net loss of the metal. Such rates assume an endless supply of gas. Self-limited growth needn't be saturated, since the cycle may clear the residues that stop a reactant by itself. A window is where growth is self-limited, the metal's share of the deposit is within 9 at.% of the film's, the precursor doesn't go on depositing with its residues, and no foreign solid is named. One is named only if it's favoured at the end of every dose (in unlimited growth, of the precursor's), among the elements and the incomplete set of compounds, nearly all binary, that were calculated. The face also has to hold over one atom a nm² of each of its foreign elements, even if only in whole ligands, so a solid may be favoured within a window too. Of several, the one that gains most for each of its atoms is named, though another may be more stable. Wherever growth passed those tests as self-limited, up to five cycles were also run with the precursor's dose 100 times as long, and likewise with that of any co-reactant with Al or Zn. The precursor's part of a deposit is its metal, and that co-reactant's is all the rest. Unless that part was then under 4.5 atoms a nm², or under 7.5 times the usual growth, whole runs followed with the dose 10 and 100 times as long, and one that swings gives its mean. A rise from one length to the next is steep if each usual dose's length adds over 0.15 atoms a nm², and over a quarter of the usual growth. Growth doesn't count as self-limited where that part passes 45 atoms a nm² (80 for the precursor on a metal, with a co-reactant of Si or B, or with one of Al or Zn where the precursor alone deposits under 0.15) with or after a steep rise, even if it then levels off. Where the hundredfold dose gave under 45, but over 13.5 and over 22.5 times the usual growth, a dose 1,000 times as long was run too, which counts only if its own rise is steep. All those runs start from the clean face, which a longer dose can poison sooner, so a rise can be missed. The amounts are given up to 400 °C, and not for the further runs. All four functionals put every checked deposition from a halide, a carbonyl or RuO4 too far uphill, by about half of its enthalpy's mean size, so a lack of growth, or etching, may be false even where they agree.", "doubt": "The precursor's carbon has no sink in the model's main runs, so any that stays shuts the face, and limits the growth by assumption. A lack of deposition by the precursor alone, or a window's upper end, is therefore no sign that it's stable. In the other limit, if its carbon can also become graphite with no barrier, which may be too easy, the precursor alone first goes on depositing at 150 °C in rev-vdW-DF2. Only bare C atoms and chains become graphite, so any other fragments can jam the face, and delay that by over 100 K. Whether rev-vdW-DF2 has a window rests on which adsorbates are assumed to crowd each other.", "rev-vdW-DF2": {"outcomes": {"50 °C": "no growth of Ir", "75 to 100 °C": "no growth of Ir, with solid C favoured", "125 °C": "no growth of Ir", "150 to 375 °C": "self-limited growth, with solid C favoured", "400 to 650 °C": "unlimited growth, with solid C favoured"}, "°C": [100, 150, 200, 250, 300, 350, 400], "Ir in a cycle": [0.024, 0.39, 1.4, 1.4, 1.4, 1.4, 1.5], "Ir from the precursor alone, with no sink for its carbon": [0.024, 0, 0, 0, 0.037, 0.18, 0.4], "Ir from the precursor alone, if its residues can form solids, and its carbon graphite, with no barrier": [0.028, 0.17, 2.0, 25, 220, 1400, 6400], "atoms a nm² in a cycle with longer doses of Ir(C2H4)2(acac)": {"350 °C": {"times as long": [1, 10, 100], "Ir": [1.4, 2.4, 12]}, "375 °C": {"times as long": [1, 10, 100], "Ir": [1.4, 3.2, 21]}}, "still_changing_in_the_last_cycle": "100 °C", "earlier_cycles_that_did_grow_where_the_last_doesn't,_if_ten_or_more": {"100 °C": 21, "125 °C": 20}, "C left in broken ligands by its first dose": [9.4, 9.5, 10, 11, 9.8, 8.1, 6.7], "at_125_°C_where_the_cycles_give_no_growth": {"left_on_each_nm2": {"CO*": 7.8, "I*": 6.8, "CH*": 0.07, "Ir(C2H4)*": 0.06}, "most_limiting_step": "CO* → CO(g), in the dose and purge of HI. Its barrier on the bare face is 2.18 eV. Made ten times faster both ways, it raises the growth a few cycles later from 0.11 to 0.33, the most of 30 tried that pile up no residue. Over the last 20 of 200 more cycles the mean growth is 0.38 with that haste, and 0.11 without."}}, "r²SCAN+rVV10": {"outcomes": {"50 °C": "no growth of Ir", "75 to 100 °C": "no growth of Ir, with solid C favoured", "125 to 150 °C": "no growth of Ir", "175 to 400 °C": "self-limited growth", "425 to 650 °C": "unlimited growth, with solid C favoured"}, "°C": [100, 150, 200, 250, 300, 350, 400], "Ir in a cycle": [0.011, 0.072, 0.73, 1.4, 1.5, 1.6, 1.8], "Ir from the precursor alone, with no sink for its carbon": [0.016, 0, 0, 0, 0.021, 0.11, 0.4], "Ir from the precursor alone, if its residues can form solids, and its carbon graphite, with no barrier": [0.017, 0.031, 0.45, 4.9, 44, 300, 1600], "atoms a nm² in a cycle with longer doses of Ir(C2H4)2(acac)": {"375 °C": {"times as long": [1, 10, 100], "Ir": [1.6, 3.0, 16]}, "400 °C": {"times as long": [1, 10, 100], "Ir": [1.8, 4.4, 30]}}, "still_changing_in_the_last_cycle": "100 °C", "C left in broken ligands by its first dose": [11, 11, 11, 9.8, 10, 9.6, 8.7], "at_150_°C_where_the_cycles_give_no_growth": {"left_on_each_nm2": {"CO*": 9.1, "I*": 6.8, "H*": 0.62}, "most_limiting_step": "CO* → CO(g), in the dose and purge of Ir(C2H4)2(acac). Its barrier on the bare face is 2.43 eV. Made ten times faster both ways, it raises the growth a few cycles later from 0.072 to 0.2, the most of 28 tried that pile up no residue. Over the last 20 of 200 more cycles the mean growth is 0.21 with that haste, and 0.072 without."}}, "optB88-vdW": {"outcomes": {"50 to 100 °C": "no growth of Ir, with solid C favoured", "125 to 325 °C": "self-limited growth, with solid C favoured", "350 to 650 °C": "unlimited growth, with solid C favoured"}, "°C": [100, 150, 200, 250, 300, 350, 400], "Ir in a cycle": [0.041, 0.36, 1.9, 2.1, 2.1, 2.2, 3.3], "Ir from the precursor alone, with no sink for its carbon": [0.018, 0, 0, 0.006, 0.094, 0.7, 2.2], "Ir from the precursor alone, if its residues can form solids, and its carbon graphite, with no barrier": [0.018, 0.24, 2.7, 32, 280, 1700, 7500], "still_changing_in_the_last_cycle": "100 °C", "C left in broken ligands by its first dose": [9.1, 9.1, 13, 14, 14, 10, 5.5], "at_100_°C_where_the_cycles_give_no_growth": {"left_on_each_nm2": {"CO*": 7.1, "I*": 6.7, "Ir(C2H4)*": 0.59, "CH3C*": 0.097}, "most_limiting_step": "None was found within a few cycles, but making CO* → CO(g) ten times faster both ways helps later. Over the last 20 of 200 more cycles the mean growth is 0.1 with that haste, and 0.033 without. No other step was followed so long."}}, "RPBE": {"outcomes": {"50 to 650 °C": "no growth of Ir"}, "°C": [100, 150, 200, 250, 300, 350, 400], "Ir in a cycle": [0, 0, 0, 0, 0, 0, 0], "Ir from the precursor alone, with no sink for its carbon": [0, 0, 0, 0, 0, 0, 0], "Ir from the precursor alone, if its residues can form solids, and its carbon graphite, with no barrier": [0, 0, 0, 0, 0, 0, 0], "C left in broken ligands by its first dose": [0, 0, 0, 0, 0, 0, 0], "at_400_°C_where_the_cycles_give_no_growth": {"left_on_each_nm2": {}, "most_limiting_step": "Ir(C2H4)2(acac)* → Ir(C2H4)2* + acac*, in the dose and purge of Ir(C2H4)2(acac). Its barrier on the bare face is 0.32 eV. Made ten times faster both ways, it raises the growth a few cycles later from 4.4e-07 to 2.7e-06, the most of 22 tried that pile up no residue. Over the last 20 of 200 more cycles the mean growth is 2.7e-06 with that haste, and 4.4e-07 without."}}, "rev-vdW-DF2, if every adsorbate crowds every other": {"50 to 75 °C": "no growth of Ir", "100 °C": "no growth of Ir, with solid C favoured", "125 to 150 °C": "no growth of Ir", "175 to 350 °C": "self-limited growth", "375 to 650 °C": "unlimited growth, with solid C favoured"}, "rev-vdW-DF2, if a metal atom can join or leave the film with one halogen, as at a kink": {"50 °C": "no growth of Ir", "75 to 100 °C": "no growth of Ir, with solid C favoured", "125 °C": "no growth of Ir", "150 to 375 °C": "self-limited growth, with solid C favoured", "400 to 650 °C": "unlimited growth, with solid C favoured"}}, "one_simulated_cycle": {"about": "Cycle 3 of rev-vdW-DF2's simulation at 275 °C, on each nm². Only the largest amounts are given.", "doses": [{"dose": "Ir(C2H4)2(acac)", "gases_given_off_less_taken_up": {"H2(g)": 2.4, "CO(g)": 1.4, "Ir(C2H4)2(acac)(g)": -1.4, "C2H4(g)": 1.4, "Hacac(g)": 0.12, "C2H2(g)": 0.0071}, "left_after_its_purge": {"CH*": 6.2, "I*": 4.1, "CH3C(C)O*": 1.1, "CH2C*": 0.27, "CHC*": 0.15, "C*": 0.11}}, {"dose": "HI", "gases_given_off_less_taken_up": {"HI(g)": -160000, "H2(g)": 83000, "I2(g)": 83000, "C2H4(g)": 1.3, "CO(g)": 1.1, "I(g)": 0.36, "CH4(g)": 0.03}, "left_after_its_purge": {"I*": 6.8, "CH*": 5.6, "C*": 1.0}}, {"dose": "H2", "gases_given_off_less_taken_up": {"H2(g)": -6.3, "CH4(g)": 3.6, "HI(g)": 2.7, "C2H4(g)": 0.13}, "left_after_its_purge": {"I*": 4.1, "C*": 2.0, "CH*": 0.92}}]}, "simulated_window_up_to_400_°C": {"rev-vdW-DF2": "none", "r²SCAN+rVV10": "175 to 400 °C", "optB88-vdW": "none", "RPBE": "none", "agreement": "The functionals disagree on whether there is one.", "rev-vdW-DF2, if every adsorbate crowds every other": "175 to 350 °C", "rev-vdW-DF2, if a metal atom can join or leave the film with one halogen, as at a kink": "none", "what the precursor's own deposition leaves of each window if its carbon can also become graphite with no barrier": {"r²SCAN+rVV10": "175 °C"}, "self-limited growth, without the window's other conditions": {"rev-vdW-DF2": "150 to 375 °C", "r²SCAN+rVV10": "175 to 400 °C", "optB88-vdW": "125 to 325 °C", "RPBE": "none"}}}